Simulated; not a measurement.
{"formula": "Mg2HgTe3", "space_group": "Cc", "property": "point defect", "of": {"defect": "Te vacancy", "site": ["Te", "4a", 0.3739, 0.0854, 0.1207]}, "method": {"name": "DD-RSH-CAM supercell at one k-point, with the atoms held where r²SCAN+rVV10 left them after a search in PBEsol, and corrected for its size", "program": "VASP 6.6.1, with our DFT code for the band gap and the permittivities, and pydefect 0.10.1 for the correction", "known_error": "Seven anion vacancies' levels were 0.2 eV from measured ones on average."}, "notes": ["VASP then ran DD-RSH-CAM on four of the defect's structures and on the perfect cell, with the atoms held. Those are the states that were stable in r²SCAN or might become so, and the hybrid hasn't tested any other charge. The valence-band top is the perfect cell's highest level, moved by r²SCAN's step from its k-point to the true top, and the gap of 2.6 eV is DD-RSH-CAM's by our DFT code. These values leave out spin–orbit coupling, which narrows the ground state's gap by 0.24 eV. DD-RSH-CAM's share of exact exchange falls from 100% at short range to 15% at long range, which is the inverse of the crystal's electronic permittivity, and is half way between at 0.4 Å.", "Only the nearest neighbours are listed, so longer bonds may be left out.", "The remaining notes are on the crystal's structure and ground state.", "The gap in r²SCAN+rVV10 is typically 20 to 30% too narrow, by our tests.", "With spin–orbit coupling a gap in r²SCAN+rVV10 is usually too narrow, so it needn't be nearer the real one than the gap without."], "caution": "Some of these results are doubtful; see the notes after them.", "structure": {"cell": {"a": 7.917, "b": 13.709, "c": 7.936, "beta": 109.59}, "sites": [["Mg", "4a", 0, 0.0827, 0], ["Mg", "4a", 0.0044, 0.2496, 0.5006], ["Hg", "4a", 0.0025, 0.4159, 0.9991], ["Te", "4a", 0.3739, 0.0854, 0.1207], ["Te", "4a", 0.3771, 0.253, 0.6286], ["Te", "4a", 0.3832, 0.4161, 0.128]], "relaxed_in": "r²SCAN+rVV10", "starting_structure": "a calculated one from the Alexandria database"}, "values": {"host_band_gap_eV": 2.56, "stable_charges": [2, 0], "further_charges_may_be_stable": true, "transition_levels": [{"charges": "+2/0", "above_valence_band_eV": 1.3, "below_conduction_band_eV": 1.26}]}, "ground_state": {"method": "r²SCAN+rVV10", "program": "our DFT code", "energy_above_hull_meV_per_atom": 12, "magnetic_order": "none"}, "notes_on_the_results": {"notes": ["Charges from +2 to 0 were calculated, in a supercell of 48 atoms whose images lie 12.1 Å apart. There, at one mean-value k-point, away from Γ, VASP relaxed ten defect structures with PBEsol, and then, with r²SCAN+rVV10, the best at each charge that the defect held. A relaxation stops, often at its first step in the second functional, once it is predicted to gain under 4 meV more in the first or 8 meV in the second, and that gain is counted. One that runs out of steps may have up to 50 meV left. The size correction (after Kumagai and Oba) uses a static permittivity of 10.3 to 11.1 by axis. Of three sites it is on the one that is lowest at a charge of +2, by 0.33 and 0.33 eV in PBEsol. Its other charges were started only there, and on another site its levels may differ.", "As the Fermi level rises through the gap, the defect's charge seems to go from +2 to 0. (+2/0) lies 1.30 eV above the valence-band top and 1.26 eV below the conduction-band bottom. It takes more than one electron at once (negative U), and there the charge +1 lies 0.51 eV higher. No negative state was found to be stable in the gap.", "Counting from the valence-band top, the study from r²SCAN+rVV10's energies, in HSE06's gap of 2.1 eV, has (+2/0) at 0.82 eV. That puts (+2/0) 1.25 eV below HSE06's conduction-band bottom.", "At a charge of +2, its 2 nearest Mg (at first 2.79 Å away) move about 0.7 Å outwards, and its 2 nearest Hg (at first 2.83 Å away) move about 0.7 Å outwards. At a charge of 0, one Hg atom nearby moves 1.6 Å towards the site, and then has 2 Mg at 3.07 to 3.12 Å and 3 Te at 3.23 to 3.40 Å.", "No run was made at a negative charge, since the search stops where PBEsol shows no level of the defect's own for more electrons, so such a state isn't ruled out.", "The study in r²SCAN has these doubts, which the hybrid hasn't tested. A separate search, for the crystal's doping limits, found this defect lower, with a formation energy at the valence-band top of 3.63 eV at a charge of −1 and 4.76 eV at −2, though perhaps on another site. So a stable charge or a level may be missing or wrong here."]}, "run_times": {"this_property": ["Our DFT code, r²SCAN DFPT permittivity and Born charges with their ground state (12 atoms, 36 k-points, 6×6×6 k-mesh for the density and further k-points of its own for the field's response): 8 s on one H100 GPU.", "Our DFT code, RPA@r²SCAN dielectric matrix at one q-point with its ground state (12 atoms, 1 k-point, 1,692 empty bands, 150 eV screening cutoff): 35 s on 16 vCPUs (AMD EPYC).", "Our DFT code, DD-RSH-CAM single point (12 atoms, 3×3×3 k-mesh): 2.7 min on 16 vCPUs (AMD EPYC).", "Our DFT code, DD-RSH-CAM's screened stand-in single point with band energies (12 atoms, 3×3×3 k-mesh, bands at 4 k-points): 4.3 min on 16 vCPUs (AMD EPYC).", "Our DFT code, r²SCAN single point, 2 runs (12 atoms): 13 s (3×3×3 k-mesh) and 30 s (96 k-points) on 4 vCPUs (AMD EPYC).", "Our DFT code, r²SCAN single point with band energies (12 atoms, 3×3×3 k-mesh, bands at 80 k-points): 18 s on 16 vCPUs (AMD EPYC).", "Our DFT code, r²SCAN single point with band energies, 4 runs (12 atoms): from 15 s (3×3×3 k-mesh, bands at 8 k-points) to 34 s (60 k-points, bands at 4 k-points) on 4 vCPUs (AMD EPYC), summing to 85 s.", "Our DFT code, HSE06 single point with band energies (12 atoms, 3×3×3 k-mesh, bands at 3 k-points): 2.5 min on 16 vCPUs (AMD EPYC).", "Our DFT code, r²SCAN DFPT Γ-point phonons, permittivity and Born charges with their ground state (12 atoms, 36 k-points, 6×6×6 k-mesh for the density and further k-points of its own for the field's response): 3.6 min on 16 vCPUs (AMD EPYC).", "pydefect, finite-size charge corrections, 15 runs: 2 to 4 s each on 4 vCPUs (AMD EPYC), summing to 36 s.", "Its runs, timed or not, include those on the perfect crystal, and the semilocal search for the defect's structures."]}}